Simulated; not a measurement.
{"film": "amorphous SnO₂", "guest": "Ru", "charge": "+4", "method": "Plane-wave PAW DFT in our DFT code, at Γ, in fixed periodic cells with one added atom of the guest. Many starts were proposed by a learned potential, and r²SCAN found every structure here, with a cutoff of 330 eV, coarse grids and a held total spin. Energies are single points at those structures, with a free spin and the program's search for lower electronic states, in r²SCAN, r²SCAN+rVV10 and PBEsol at 570 eV, and in HSE06 and DD-PBE0 at 510 eV. (The cutoffs are smooth, and the program's warnings quote their upper ends, 10% higher.) Another method may prefer another site, spin or path than r²SCAN's. DD-PBE0 is PBE0 with 1/ε∞ of exact exchange, here 0.23. A full shell with a wide gap was tested for a magnetic state only in r²SCAN. There is no spin–orbit coupling, and no thermal or zero-point term. A cell's highest filled and lowest empty Kohn–Sham levels are given where they lie at the guest, shifted for its images, which can put them outside the gap.", "cells": "The film is modelled by 6 periodic cells, with no surface, which were chosen from 8 for a low energy and a wide gap. First the learned potential PET-MAD-S 1.6 quenched them from the melt at a median rate of about 60 K/ps, with springs to keep hot anions from pairing. r²SCAN, in an earlier build of our DFT code, then aged each by keeping whichever of over 100 local disturbances lowered it, and r²SCAN+rVV10 relaxed it to zero stress. This record uses 2 of them.", "check_against_measurements": "This film and charge haven't been checked. In the method's main check, which it missed, singly charged ions' barriers in SiO₂ and As₂Se₃ were about a quarter too low. Six looser comparisons were from 56% too low to 31% too high, and four disputed or doubtful measurements were missed by factors of 2 to 9.", "known_errors": "Cells' barriers scatter by a median 21% of their mean. A missed chain leaves a barrier too high, and a missed site too low. Searched twice as hard from another seed, 11 barriers under 2.8 eV moved by a mean of 7% (37% at worst). Higher ones are usually too high: 11 moved by a mean of 12% (39% at worst), mostly downwards. The RPA, at r²SCAN's structures, differed from 113 full shells' barriers by a mean of 4%, and VASP's r²SCAN from 14 barriers by 1%. In cells four times as large, 9 barriers at charge +1 moved by a mean of 1.4%, and 3 other saddles weren't found again. Real films have rarer and deeper traps, and other defects, than a few small cells do.", "film_alone": {"atoms_in_a_cell": {"O": 70, "Sn": 35}, "density_g_per_cm3": 6.86, "r²SCAN_permittivity_at_Γ_as_a_median_of_three_cells": {"static": 14.66, "optical": 4.26}, "gap_at_Γ_eV": {"r²SCAN": 1.22, "r²SCAN+rVV10": 1.19, "PBEsol": 0.62, "HSE06": 2.26, "DD-PBE0": 2.8}}, "definitions": "A cell's barrier is the highest top on the lowest chain of hops found that takes the guest from its lowest site to a site at least 10 Å away, and counts from the lowest site. The search, in r²SCAN, pulled the guest from the low sites in many directions, ran elastic bands between some of them, converged the saddles that mattered, and relaxed to both sides of each. The other methods were run only at the first site and r²SCAN's one or two highest tops, so they can miss their own highest. It's that atom's own barrier, with no field and no other defect. The charge is the whole cell's, and the barrier has no correction for its images. The film's strain energy is that of its atoms as they stand, with the guest taken away, over the untouched film. Its lasting change compares the last site with the first, each emptied and relaxed. Two of the film's atoms count as bonded up to 0.33 Å over their covalent radii's sum, unless both are Si, Ge, B or P and they share two or more N, O or C neighbours. A bond is listed as broken or made only if their distance also changes by over 0.5 Å, and a metal's contacts with metals, Si or Ge aren't listed.", "mean_barrier_eV": {"r²SCAN+rVV10": 8.17, "PBEsol": 7.77, "HSE06": 8.23, "DD-PBE0": 8.19}, "methods_spread_percent_of_r²SCAN's": 6, "methods_agree_on_the_cells'_order": true, "rates": {"about": "log₁₀ of the rate a second of such a move, from each method's mean barrier, with an assumed prefactor of 10¹³ a second, no field, and the film and the charge unchanged. An error of 0.2 eV is 1.5 powers of ten at 400 °C.", "100 °C": {"r²SCAN": -97.7, "r²SCAN+rVV10": -97.3, "PBEsol": -91.9, "HSE06": -98.2, "DD-PBE0": -97.6, "r²SCAN's_slowest_and_fastest_cells": [-106.6, -88.8]}, "400 °C": {"r²SCAN": -48.4, "r²SCAN+rVV10": -48.2, "PBEsol": -45.2, "HSE06": -48.6, "DD-PBE0": -48.3, "r²SCAN's_slowest_and_fastest_cells": [-53.3, -43.4]}}, "by_cell": {"cell 1": {"search": "292 pulls and 16 bands met 317 sites and 3 converged saddles, in 18,316 force calls, of which the last 3,795 gained little or nothing.", "barrier_eV": {"r²SCAN+rVV10": 8.83, "PBEsol": 8.01, "HSE06": 8.86, "DD-PBE0": 8.84}, "r²SCAN": {"lowest_site": {"film's_bonds_changed": {"broken": {"Sn–O": 20}, "made": {"Sn–O": 18}}, "neighbours_Å": "O 1.81, O 1.90, O 1.92, O 1.95, O 2.06, O 2.16", "guest's_Bader_charge_e": 2.16, "cell's_moment_μB": 2.0, "guest's_Hirshfeld_moment_μB": 1.85, "film's_strain_energy_eV": 8.31, "atoms_within_3.6_Å_of_the_guest_xyz": "O 1.39 -0.32 1.11; O 0.88 -0.70 -1.54; O 0.46 1.81 -0.43; O -0.64 -1.78 0.48; O -1.40 0.93 1.19; O -1.38 0.37 -1.61; Sn -0.77 2.35 -2.11; Sn -0.29 -0.53 -3.32; Sn 0.60 -2.83 1.74; O -3.38 -0.86 0.26; O 3.33 -0.91 -0.89; Sn -2.12 2.79 0.70; Sn 2.06 -2.36 -1.72; O 0.54 1.37 -3.26; O 2.10 -2.88 0.47"}, "highest_top": {"distance_from_the_lowest_site_Å": 2.2, "film's_bonds_changed_since_then": {"broken": {"Sn–O": 14}, "made": {"Sn–O": 14}}, "neighbours_Å": "O 1.77, O 1.80, O 1.89, O 2.01, O 2.15, O 2.21", "guest's_Bader_charge_e": 2.09, "cell's_moment_μB": 4.0, "guest's_Hirshfeld_moment_μB": 1.84, "film's_strain_energy_eV": 15.43, "atoms_within_3.6_Å_of_the_guest_xyz": "O 1.22 1.18 0.51; O 0.64 -1.62 -0.47; O 0.19 0.53 -1.80; O -0.06 -0.34 1.98; O -2.02 -0.73 -0.01; O -1.21 1.84 0.24; Sn 0.45 2.49 -0.87; Sn -3.02 0.96 -0.43; Sn 1.52 0.59 2.92; O 1.28 -2.60 1.75; Sn -1.38 0.74 -3.09"}, "hops": [{"top_is": "the highest point of a pull or a band, as no saddle converged", "neighbours_at_the_top_Å": "O 1.77, O 1.80, O 1.89, O 2.01, O 2.15, O 2.21", "next_site_eV": 2.41, "neighbours_there_Å": "O 1.77, O 1.93, O 1.98, O 1.98, O 2.26", "guest_moves_Å": 2.2, "film's_largest_move_Å": 3.5, "lesser_sites_passed": 2}, {"top_eV": 8.05, "top_is": "the highest point of a pull or a band, as no saddle converged", "neighbours_at_the_top_Å": "O 1.91, O 1.95, O 2.00, O 2.03, O 2.12, O 2.13, Sn 2.50", "next_site_eV": 3.44, "neighbours_there_Å": "O 1.84, O 1.88, O 1.90, O 1.93, O 2.02, O 2.06", "guest_moves_Å": 3.9, "film's_largest_move_Å": 0.9, "lesser_sites_passed": 5}, {"top_eV": 7.36, "top_is": "the highest point of a pull or a band, as no saddle converged", "neighbours_at_the_top_Å": "O 1.74, O 1.86, O 2.06, O 2.13, O 2.32", "next_site_eV": 4.59, "neighbours_there_Å": "O 1.81, O 1.93, O 1.93, O 2.00, O 2.01, O 2.01", "guest_moves_Å": 1.8, "film's_largest_move_Å": 1.7, "lesser_sites_passed": 2}, {"top_eV": 7.23, "top_is": "the highest point of a pull or a band, as no saddle converged", "neighbours_at_the_top_Å": "O 1.76, O 1.82, O 1.82, O 1.91, O 2.05", "next_site_eV": 3.27, "neighbours_there_Å": "O 1.73, O 1.78, O 1.82, O 1.82, O 2.11", "guest_moves_Å": 1.1, "film's_largest_move_Å": 2.4, "lesser_sites_passed": 4}, {"top_eV": 5.35, "top_is": "the highest point of a pull or a band, as no saddle converged", "neighbours_at_the_top_Å": "O 1.74, O 1.78, O 1.83, O 1.94, O 2.23, O 2.63", "next_site_eV": 1.8, "neighbours_there_Å": "O 1.70, O 1.80, O 1.96, O 2.02, O 2.15, O 2.15", "guest_moves_Å": 0.5, "film's_largest_move_Å": 1.4}, {"top_eV": 8.09, "top_is": "the highest point of a pull or a band, as no saddle converged", "neighbours_at_the_top_Å": "O 1.77, O 2.00, O 2.05, O 2.10, O 2.12, O 2.15, Sn 2.55", "next_site_eV": 7.71, "neighbours_there_Å": "O 1.75, O 1.92, O 2.08, O 2.08, O 2.13, O 2.19, Sn 2.54", "guest_moves_Å": 3.5, "film's_largest_move_Å": 1.9, "lesser_sites_passed": 1}], "film's_bonds_changed_at_the_end": {"broken": {"Sn–O": 46}, "made": {"Sn–O": 48}}, "lasting_change_in_the_film_eV": 0.06}}, "cell 2": {"search": "147 pulls and 8 bands met 158 sites and 6 converged saddles, in 8,956 force calls, of which the last 5,347 gained little or nothing.", "barrier_eV": {"r²SCAN+rVV10": 7.51, "PBEsol": 7.52, "HSE06": 7.6}, "r²SCAN": {"lowest_site": {"film's_bonds_changed": {"broken": {"Sn–O": 9}, "made": {"Sn–O": 9}}, "neighbours_Å": "O 1.74, O 1.79, O 1.94, O 1.97, O 2.05, O 2.21", "guest's_Bader_charge_e": 2.03, "cell's_moment_μB": 2.0, "guest's_Hirshfeld_moment_μB": 0.74, "film's_strain_energy_eV": 9.36, "atoms_within_3.6_Å_of_the_guest_xyz": "O -0.82 -1.03 -1.14; O -1.13 0.28 1.36; O 1.44 1.08 0.71; O -0.61 1.69 -0.80; O 0.59 -1.65 1.06; O 1.50 0.09 -1.62; Sn -0.60 -1.09 2.71; Sn 2.98 -0.10 -0.23; Sn 0.54 2.92 0.44; Sn 0.56 1.74 -2.59; O -1.02 0.64 -3.24; Sn 0.85 -3.32 -0.60; O -3.24 -1.28 0.41; O -0.91 2.82 1.92; O 2.98 -0.63 1.80; Sn -0.61 -1.30 -3.24"}, "highest_top": {"distance_from_the_lowest_site_Å": 10.3, "film's_bonds_changed_since_then": {"broken": {"Sn–O": 30}, "made": {"Sn–O": 32}}, "neighbours_Å": "O 1.70, O 1.91, O 2.05, O 2.22, O 2.61, O 2.62, Sn 2.73", "guest's_Bader_charge_e": 1.65, "cell's_moment_μB": 2.0, "guest's_Hirshfeld_moment_μB": 1.07, "highest_filled_level": {"over_the_film's_valence_edge_eV": 0.02, "share_on_the_guest": 0.41}, "film's_strain_energy_eV": 10.09, "atoms_within_3.6_Å_of_the_guest_xyz": "O -0.54 -0.56 -1.51; O -1.30 0.48 1.31; O -0.36 1.96 -0.48; O 2.14 -0.10 -0.60; O 1.39 1.18 1.86; O 0.22 -1.97 1.72; Sn 1.96 1.90 0.08; O -2.19 -1.90 0.46; Sn 0.06 -0.26 2.99; O 0.58 -2.76 -1.54; Sn -2.16 2.28 0.74; O 1.84 2.21 -1.90"}, "hops": [{"top_eV": 2.7, "neighbours_at_the_top_Å": "O 1.75, O 1.80, O 1.84, O 2.07, O 2.43, O 2.69", "next_site_eV": 1.05, "neighbours_there_Å": "O 1.73, O 1.83, O 1.93, O 2.03, O 2.11, O 2.27", "guest_moves_Å": 1.8, "film's_largest_move_Å": 0.9}, {"top_eV": 4.33, "neighbours_at_the_top_Å": "O 1.84, O 1.89, O 1.89, O 1.98, O 2.00, O 2.57", "next_site_eV": 2.72, "neighbours_there_Å": "O 1.87, O 1.88, O 1.97, O 1.99, O 2.01, O 2.08", "guest_moves_Å": 3.8, "film's_largest_move_Å": 3.3, "lesser_sites_passed": 6}, {"top_eV": 5.46, "top_is": "the highest point of a pull or a band, as no saddle converged", "neighbours_at_the_top_Å": "O 1.90, O 1.93, O 1.94, O 1.97, O 2.05, O 2.57", "next_site_eV": 3.05, "neighbours_there_Å": "O 1.94, O 1.96, O 1.98, O 2.06, O 2.06, O 2.08", "guest_moves_Å": 2.1, "film's_largest_move_Å": 2.0, "lesser_sites_passed": 3}, {"top_eV": 7.4, "top_is": "the highest point of a pull or a band, as no saddle converged", "neighbours_at_the_top_Å": "O 1.81, O 1.91, O 1.99, O 2.00, O 2.30", "next_site_eV": 3.76, "neighbours_there_Å": "O 1.88, O 1.90, O 1.96, O 1.96, O 1.97, O 1.99", "guest_moves_Å": 2.0, "film's_largest_move_Å": 1.8}, {"top_eV": 6.55, "top_is": "the highest point of a pull or a band, as no saddle converged", "neighbours_at_the_top_Å": "O 1.84, O 1.85, O 1.97, O 2.12, O 2.50, O 2.70", "next_site_eV": 3.1, "neighbours_there_Å": "O 1.75, O 1.90, O 2.03, O 2.08, O 2.12, O 2.18", "guest_moves_Å": 2.7, "film's_largest_move_Å": 1.4, "lesser_sites_passed": 1}, {"top_is": "the highest point of a pull or a band, as no saddle converged", "neighbours_at_the_top_Å": "O 1.70, O 1.91, O 2.05, O 2.22, O 2.61, O 2.62, Sn 2.73", "next_site_eV": 4.26, "neighbours_there_Å": "O 1.71, O 1.93, O 1.93, O 2.00, O 2.07", "guest_moves_Å": 1.3, "film's_largest_move_Å": 1.5}], "film's_bonds_changed_at_the_end": {"broken": {"Sn–O": 33}, "made": {"Sn–O": 34}}, "lasting_change_in_the_film_eV": 4.4}}}, "doubts": ["Some of these results are doubtful; see the notes after them."], "notes_on_the_results": {"doubts": ["At the lowest site in cell 1, in r²SCAN, r²SCAN+rVV10, PBEsol, HSE06 and DD-PBE0, an electron lies in the film, away from the guest.", "At the lowest site in cell 1, the program questions the state or energy in HSE06 and DD-PBE0 (gap_may_close).", "At the highest top in cell 1, in r²SCAN, r²SCAN+rVV10, PBEsol, HSE06 and DD-PBE0, an electron lies in the film, away from the guest.", "At the highest top in cell 1, the state in PBEsol has a moment of about 0 μB, but the structure was found with 2.", "At the highest top in cell 1, the state in r²SCAN, r²SCAN+rVV10, HSE06 and DD-PBE0 has a moment of about 4 μB, but the structure was found with 2.", "At the highest top in cell 1, the program questions the state or energy in HSE06 and DD-PBE0 (gap_may_close).", "The highest top in cell 1 is the highest point of a pull or a band, as no saddle converged, so it's rough, and more often too high than too low.", "At the lowest site in cell 2, in r²SCAN, r²SCAN+rVV10, PBEsol, HSE06 and DD-PBE0, an electron lies in the film, away from the guest.", "At the lowest site in cell 2, the program questions the state or energy in PBEsol (changed_orbitals).", "At the lowest site in cell 2, the program questions the state or energy in HSE06 and DD-PBE0 (gap_may_close).", "At the highest top in cell 2, in PBEsol, an electron lies in the film, away from the guest.", "At the highest top in cell 2, the program questions the state or energy in PBEsol (changed_orbitals).", "The highest top in cell 2 is the highest point of a pull or a band, as no saddle converged, so it's rough, and more often too high than too low.", "In cell 2 the guest leaves the film damaged, so a lower way probably exists, which may be a collective one."]}, "run_times": ["further relaxations at one charge, in r²SCAN at the searches' cutoff, in our DFT code, 2 runs (106 atoms): 177 to 203 s each on one H100.", "a stretch of the search for hops, in r²SCAN at the searches' cutoff, in our DFT code, 4 runs (106 atoms): 985 to 3,462 s each on one H100.", "searches for saddles and their ends with a learned potential, and not DFT, 4 runs (106 atoms): 886 to 1,009 s each on one shared H100.", "single points in r²SCAN, with the search for lower states, in our DFT code, 8 runs (105 to 106 atoms): 148 to 1,304 s each on 8 vCPUs (AMD EPYC 9755, Intel Xeon).", "single points in r²SCAN, then r²SCAN+rVV10, then PBEsol, with the search for lower states, in our DFT code, 5 runs (106 atoms): 238 to 1,089 s each on 8 vCPUs (AMD EPYC, AMD EPYC 9755, Intel Xeon).", "single points in HSE06, then DD-PBE0, with the search for lower states, in our DFT code, 5 runs (106 atoms): 29 to 43 s each on one H100.", "relaxations of the film with the guest taken out, in r²SCAN at the searches' cutoff, in our DFT code, 2 runs (105 atoms): 556 to 865 s each on 4 vCPUs (AMD EPYC, AMD EPYC 9755)."]}